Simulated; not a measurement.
{"formula": "LaTiSbO6", "space_group": "P-31c", "property": "surface energy and band edges", "of": {"face": "(0 0 0 1)", "termination": "half a plane of La, with 3 O at 1.50 Å beneath it as cut"}, "method": {"name": "r²SCAN on a slab, with HSE06 for the band edges that are marked so", "program": "dft", "known_error": "In our tests on ten faces, ionisation energies were on average 0.4 eV off in HSE06 and 0.8 in r²SCAN, and up to 1.1 and 1.7 too low (MgO), and seven faces' affinities 0.3 and 0.4 eV off on average, and up to 0.9 and 1.2; the surface energy is untested."}, "notes": ["The band edges are the crystal's own, and leave out the face's states in the gap.", "The cut leaves half of one plane on each side, and a face that ends in a whole plane can have very different values.", "The cut breaks 12.7 La–O (2.46 Å) bonds per nm², for the two new faces together.", "The slab is bare and stoichiometric. A learned potential (PET-OMat) chose its cut and starting positions, from which r²SCAN relaxed it, with its middle held. A reconstruction may have been missed.", "The values leave out spin–orbit coupling.", "The remaining notes are on the crystal's structure and ground state.", "In a wide-gap oxide of Ti, V, Nb, Ta, Mo or W, the gap in r²SCAN is typically 0 to 15% below the measured edge of absorption, by our tests."], "caution": "Some of these results are doubtful; see the notes after them.", "values": {"surface_energy_J_per_m2": 1.21, "ionisation_energy_eV": 5.08, "electron_affinity_eV": 1.51, "ionisation_energy_hse06_eV": 5.78, "electron_affinity_hse06_eV": 0.96, "gap_at_face_eV": 3.43, "filled_surface_states_above_valence_top_eV": 0.15, "tensile_surface_stress_averaged_over_directions_N_per_m": -1.7, "outer_atoms_move_out_from_slab_middle_A": {"La": -0.57}}, "structure": {"cell": {"a": 5.226, "c": 10.372}, "sites": [["La", "2b", 0, 0, 0], ["Ti", "2c", "1/3", "2/3", 0.25], ["Sb", "2d", "2/3", "1/3", 0.25], ["O", "12i", 0.002, 0.3754, 0.1445]], "relaxed_in": "r²SCAN", "starting_structure": "a calculated one from the Alexandria database", "slab": {"atoms": 72, "thickness_A": 20.7, "surface_cell": {"a": 5.23, "b": 9.05, "gamma": 90.0}}}, "ground_state": {"method": "r²SCAN", "program": "dft", "energy_above_hull_meV_per_atom": 8, "magnetic_order": "none"}, "notes_on_the_results": {"notes": ["The surface stress isn't converged with thickness: a thinner slab gives -2.0 N/m.", "The remaining notes are on the crystal's structure and ground state.", "The crystal lies 8 meV per atom above another structure of this formula, one built by analogy with a form of LaTiTaO₆, in space group Pna2_1."]}, "run_times": {"this_property": ["The learned potential PET-OMat, first guess at the structure, which DFT may not use (18 atoms): 9 s on 4 vCPUs (AMD EPYC).", "The learned potential PET-OMat, screening and relaxations of candidate slabs, 4 runs (at most 128 atoms): from 76 s (1 face) to 7.6 min (13 faces) on 16 vCPUs, summing to 18 min.", "r²SCAN relaxation in a fixed cell, 6 runs (8 k-points, cell with vacuum): from 21 s (36 atoms, 5 steps) to 74 s (90 atoms, 7 steps) on 16 vCPUs (AMD EPYC), summing to 5.2 min.", "r²SCAN single point, 13 runs: from 10 s (54 atoms, 3 k-points, cell with vacuum) to 10 min (180 atoms, 30 k-points, cell with vacuum) on 16 vCPUs (AMD EPYC), summing to 17 min.", "r²SCAN single point, 3 runs: from 13 s (18 atoms, 64 k-points) to 28 s (36 atoms, 24 k-points) on 4 vCPUs (AMD EPYC), summing to 54 s.", "r²SCAN single point with band energies, 3 runs (bands at 22 k-points, cell with vacuum): from 64 s (72 atoms, 12 k-points) to 2.3 min (90 atoms, 8 k-points) on 16 vCPUs (AMD EPYC), summing to 4.9 min.", "r²SCAN single point with band energies (18 atoms, 32 k-points, bands at 1 k-point): 7 s on 4 vCPUs (AMD EPYC).", "HSE06 single point with band energies (18 atoms, 32 k-points, bands at 1 k-point): 30 s on 16 vCPUs (AMD EPYC).", "HSE06 single point, 3 runs (cell with vacuum): from 54 s (36 atoms, 6 k-points) to 2.1 min (54 atoms, 6 k-points) on 16 vCPUs (AMD EPYC), summing to 4.1 min.", "Together these used 13 vCPU-hours.", "These runs were for 4 cuts of its faces together."]}}